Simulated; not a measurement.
{"formula": "Mn3Co", "space_group": "P4/mmm", "property": "orbital make-up of the electronic states", "method": {"name": "r²SCAN, with Löwdin's projections of the states", "program": "our DFT code", "known_error": "In our tests on 61 crystals, our DFT code and VASP agreed within 0.05 eV on a centre and 1 point on a share nine times in ten, but another choice of orbitals often changes a share by 10 to 60% of itself, and typically moves a centre by 0.1 eV, or by 0.3 for an early metal's d and 0.7 for a metal's p."}, "notes": ["Our DFT code projects the states on free atoms' orbitals, made orthogonal by Löwdin's method, and our own script averages over energy, so counts and shares are approximate.", "A shell's centre is the mean energy of the middle 80% of its filled states, over all its element's atoms, and its marks are the means around their 10% and 90% points. Its count includes its share of the bonds, so a formally empty shell has one too.", "Energies are from the Fermi level, and states are counted down to −12 eV. A shell may have gaps between its marks, so its centre is a mean and needn't be a level. Weight in a distant band can pull a mark far out, and the centre too.", "Densities of states are of both spins, and are converged to about 5%, except beside narrow peaks and in dips. Those at the Fermi level are averaged over about 0.1 eV, so beside a steep edge they take in its tail.", "The rest of the states lies in shells that aren't named, such as most elements' outer s, or in no orbital, as between the atoms. Most metals' empty p shells aren't projected on, so their neighbours' counts and shares take in part of that weight.", "The remaining notes are on the crystal's structure and ground state.", "r²SCAN puts the magnetic metals Cr, Fe and Co too low in energy beside many of their compounds, so one that has been made can seem unstable, most of all where that element is among its competing phases.", "r²SCAN can give a metal moments that are too large, or that the real one lacks, and can choose the wrong order.", "r²SCAN's large moments on Mn made several metals' volumes over 5% too large in our tests."], "caution": "The crystal's structure or ground state is in some doubt; see the notes after the results.", "structure": {"cell": {"a": 4.049, "c": 3.153}, "sites": [["Mn", "1a", 0, 0, 0], ["Mn", "2e", 0, 0.5, 0.5], ["Co", "1c", 0.5, 0.5, 0]], "relaxed_in": "r²SCAN", "starting_structure": "a calculated one from the Open Quantum Materials Database"}, "values": {"filled_shells": {"Mn 3d": {"electrons_per_atom": 5.6, "centre_eV": -3.41, "lower_mark_eV": -4.9, "upper_mark_eV": -1.4}, "Co 3d": {"electrons_per_atom": 7.9, "centre_eV": -2.37, "lower_mark_eV": -4.4, "upper_mark_eV": -1.3}}, "states_at_the_fermi_level_per_eV_per_atom": 0.67, "mean_states_per_eV_per_atom_in_ranges_from_the_fermi_level": {"−1.5 to 0 eV": 0.67, "−0.3 to 0 eV": 0.46, "0 to 0.3 eV": 0.93, "0 to 1.5 eV": 1.2}, "shares_at_the_fermi_level_percent": {"Mn 3d": 68, "Co 3d": 8, "the rest": 23}, "states_at_the_fermi_level_per_eV_per_atom_of_its_element": {"Mn 3d": 0.61, "Co 3d": 0.22}}, "ground_state": {"method": "r²SCAN", "program": "our DFT code", "energy_above_hull_meV_per_atom": 73, "magnetic_order": "ferrimagnetic"}, "notes_on_the_results": {"notes": ["Within 1.5 eV of the Fermi level the density of states, per eV and atom and averaged over about 0.1 eV, is highest (1.84) at the lower end of that range. Within 1.5 eV of the Fermi level it is lowest (0.18) at −0.55 eV.", "The remaining notes are on the crystal's structure and ground state.", "The crystal's relaxation moved far from the starting structure.", "The crystal's relaxation began in space group Pm-3m with 4 atoms in the primitive cell, and didn't keep that symmetry.", "Another structure of this formula, one from the Materials Project in space group Cmcm, lies 9 meV per atom below the crystal.", "A non-collinear magnetic order, of which none was calculated, is likely to be lower."]}, "run_times": {"this_property": ["Our DFT code, r²SCAN single point with density of states (4 atoms, 891 k-points, 5,376-point k-mesh for the density of states, spin-polarised): 97 s on 4 vCPUs (Intel Xeon)."]}}